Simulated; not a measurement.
{"film": "TiSi2", "face": "C54-TiSi₂(131)", "precursor": "Ti(CH3CH(CH3)O)4", "co_reactants": ["SiH2Cl2"], "about": "A calculated cycle of thermal atomic layer deposition (ALD), in growth on one face of the film itself, so it says nothing of nucleation on another material. Its values are calculated, and use a measurement only where they say so. The precursor and the process may never have been tried, and volatility wasn't calculated. * marks an adsorbed species, (g) a gas and (s) a solid. Formulas show which atoms are joined, and no multiple bonds.", "caveat": "In rev-vdW-DF2's tests of this slab with Cl, CO and an adatom, a finer k-mesh than the energies' moved an energy of adsorption by up to 0.01 eV (0.8%), a wider cell (where the site was the same) by 0.008 eV (0.5%), and more held layers by 0.01 eV (0.7%), where the percentages are of those energies' mean size. By rev-vdW-DF2's static energies this ending would take up more Si even at the film's Si-poor limit, so a lone fragment here binds to a face that would probably be partly covered. The film is taken to be this form of the crystal, though it may grow in another, or be amorphous.", "series": ["Thermal ALD on C54-TiSi₂(131) with SiH2Cl2, in which the metal's precursor changes", "Thermal ALD on C54-TiSi₂(131) from Ti(CH3CH(CH3)O)4, in which the co-reactant changes", "Thermal ALD from Ti(CH3CH(CH3)O)4 and SiH2Cl2, in which the film or its face changes"], "conditions": "Ti(CH3CH(CH3)O)4 at 10 Pa for 2 s, then SiH2Cl2 at 100 Pa for 10 s, each followed by 5 s in vacuum.", "method": {"slab": "The slab was cut from the crystal at rev-vdW-DF2's lattice (a = 4.805, b = 8.267, c = 8.541 Å), and is 7.5 Å thick, with its lowest 50% of atoms held and Si and Ti outermost. In rev-vdW-DF2 its surface energy is 10% above that of the lowest face that was tried, (111), at chemical potentials midway between those of the film's equilibria with its two neighbouring solids.", "dft": "Plane-wave PAW DFT in our DFT code. Each adsorbed fragment and each step was calculated alone on a slab about 11 to 14 Å wide. Learned potentials proposed poses and paths, and rev-vdW-DF2 gave the structures and the adsorbates' harmonic vibrations. r²SCAN+rVV10, optB88-vdW and RPBE are single points on those. optB88-vdW is close kin to rev-vdW-DF2, so their agreement shows little. RPBE has no dispersion, and can leave a molecule unbound on those structures, which acts as a false barrier to its landing, so its kinetics means little for bulky precursors.", "network": "The steps were listed by rule: the loss of each ligand, the scissions of small fragments, chosen transfers of H and of ligands, and the ways to volatile products. A step outside that list may be faster. A metal complex or silane that any of our cycles doses is taken only in the pose in which it lands, even where a step makes it on the face. Some have a form that is lower by 0.2 to about 2 eV, so such a step can be far too slow. A larger ligand breaks down only by the one or two routes that a rough search with the learned potential PET-MAD found easiest, and takes H in one order. That choice matters: for one Ru precursor, adding other cycles' carbon fragments cut the growth 7 to 600 times, and the precursor's own deposition thousands of times.", "rates": "Harmonic transition-state theory, on the adsorbates' own modes less a saddle's lowest, with those under 50 cm⁻¹ raised to that, and ideal gases with their full entropy. There's no tunnelling, and equivalent paths count once. Diffusion and a molecule's landing in its adsorbed state are assumed to have no barrier. An atom joins or leaves a solid, with no barrier, as a bare adatom. On a flat face a lone one usually lies well above the solid, so the last ligand may leave more easily at a real step or island. A metal atom can also do so with one of the face's O, as at a kink, and in a further run with one halogen. Either can give etching, which may or may not be real. Where DFT's layers of a compound film's own elements, or of Al or Zn, gather into islands, atoms also pass straight between those and the solids, which can speed etching as well as growth, though a step's values are a lone adatom's. Other atoms first have to leave theirs.", "simulation": "Our own mean-field rate equations, with 15 sites a nm² and nothing fitted to measurements, ran from the clean face for up to 100 cycles. Residues can go on building up for thousands, so even a growth that isn't marked as still changing may later fall, or stop. By-products never return, one with a metal, Si or B but no C or H leaves no faster than its vapour pressure in that functional allows (where it isn't also a reactant, and the calculated solids and 100 Pa of O2 can make it up; RPBE's is often many powers of ten above the others', and can give false etching), and the face keeps its structure. In a cycle, residues stay on top and block the face, and a solid that their chemical potentials favour is only noted. The precursor was also run by itself, on the steps that all its cycles on this face share, and once more with its metal's carbides, nitrides, oxides and phosphides free to grow and one atomic layer of the film within reach. Any carbon of its own can also become graphite, with no barrier, in a third such run, and in no other. In those three its own O, and its N except on a nitride, are crowded as its other fragments are. No other solid has a surface of its own, so the model can miss the growth of an oxide that ends a real window. The cycles ended sooner only where they repeated exactly, or were very slow to integrate. Any others are marked as still changing if their deposit varied by over 5% plus 0.005 atoms a nm² in the last 30, unless they swing. A swing's mean can depend on the time steps. The metal and each calculated compound of the film's two elements can grow, with no barrier to nucleation or to mixing, though a bare metal atom reaches a compound only through its pure solid, and one atomic layer of the earlier film can react in each cycle, or in the whole of a reactant's run by itself. Many windows rest on that depth. Si or B that nothing takes up stays adsorbed, so its dose limits itself by assumption. Bare foreign adatoms that are under 1e-20 a site name no solid, unless the face also holds islands of them, or bare carbon chains.", "crowding": "A fragment's binding weakens as in DFT's layers of it, or of one with the same two or more atoms other than H, and steeply beyond the densest, which a small cell can make too sharp for a large ligand. Any other, and NH3, is raised by the layer's spreading pressure times its van der Waals footprint, and if it's volatile by at most its binding. Any attraction in DFT's layers is left out, unless single atoms gather into islands. A gas with a calculated vapour pressure counts as volatile above 1e-4 Pa, a sharp switch that can itself start or stop the growth. Only this cycle's own layers lend their curves, so another cycle on this face may crowd the same fragment differently. A molecule that may lie on top of the layer takes almost no room, so one that evaporates slowly can pile up past a layer. A metal complex's saddle is raised as its reactants are, and any other by the mean of its two sides. There are no hydrogen bonds between unlike species, so NH3 and H2O are hindered too much. In 5678 of our rev-vdW-DF2 calculations of a fragment or a saddle in a layer of another, made after this rule was chosen, the mean rise was 0.52 eV, and 0.80 eV by this rule, whose mean error was 0.50 eV (77% of the rises' mean size). 40% of those layers were of O, CO, Cl or F, and 75% on pure metals. A full layer can jam, since a step's products need their whole size in it, which can give a false lack of growth. Growth can be very sensitive to those sizes: making one residue 7% smaller cut one cycle's a hundredfold, and giving fragments that differ only in H their own sizes, in place of one, moved some onsets by over 200 K, in several functionals alike. The model also assumes that H crowds only H, that bare metal atoms crowd only each other, that a co-reactant's own O, N, halogen, Si, B, Al or Zn species crowd only each other (but for O beside a halide or oxide precursor), and that all the rest crowd each other. In DFT's layers those groups do crowd each other. The assumption stands in for a real layer's defects and for reactions on top of it, so the groups' amounts can add up to more than a real face holds. One further run has a single group. Where a layer was calculated in two cells, and its lone fragment binds more strongly in the wider one than in the narrower, that gain is left out, as is any smaller repulsion."}, "checks_against_measurements": ["This model missed our pass mark against published processes (70% of each outcome right, and temperatures within 50 K, better than guessing their median and 75% in order). So did an earlier version, whose cases guided its changes. It ran at its own doses, on flat faces, and is fitted to no case, but wasn't built blind to any. Growth counted, self-limited or not, at any temperature that the paper tried, unless one foreign solid stayed favoured. The figures are rev-vdW-DF2's. Its new cases are too few for a pass. Of 6 processes that grew the metal, it grew it in 3, but all of those are just old cases with one more dose. In 6 that grew an oxide or a nitride, it grew no metal, but nothing else either. For 7 precursors, its temperatures of decomposition were a mean 219 K from the published ones (42% of the absolute temperature; +162 K with its sign), or 120 K (23%; +40 K) if their carbon can become graphite, against 85 K for guessing their median. Many of the published ones are only upper bounds, and one is disputed. On the old cases, which are no test of the changes, it grew the metal in 19 of the 24 that did (RPBE in 4, and rev-vdW-DF2 in 2 if every adsorbate crowds every other), and wrongly in 3 of the 11 that didn't. It was off by 78 K (16%; +58 K) in 18 lowest reported temperatures of growth, against 47 K for guessing, and by 267 K (50%; +255 K) in 8 of decomposition, or 126 K (24%; +37 K) with graphite, against 86 K. Temperatures outside 50 to 650 °C count as those ends, and without graphite 9 of the 15 precursors didn't decompose below 650 °C. Most of the processes that grew the metal burn the ligands of Ru, Rh or Ir, and none confirms the model's growth from a chloride, or of a silicide or an aluminide.", "The model also missed our pass mark on published processes for Co, Cu, Ni, Pt, W and four nitrides, with no silicide or aluminide among them. They were listed beforehand, but the model was then changed after runs on closely related cycles, and a few weren't calculated. In rev-vdW-DF2 it grew the metal in 13 of 15 that did (7 if every adsorbate crowds every other, and 4 in RPBE), though two of those were only a Cu precursor's own decomposition. The count stayed at 13 until more of nitrogen's steps were added, which made it 14, but that came after these results had been seen, so the gain is no test. It grew the metal in just 2 of 12 more that had been set aside as poorer tests. It grew a conducting nitride in 2 of 10 that did, and only from 450 °C. Of 28 that gave an oxide, another nitride or nothing, it wrongly grew the conductor in 11 (4 with that crowding), and nothing in 14. With O₂ or O₃ as the only co-reactant, all 12 processes of Co, Cu, Ni and W really gave oxides, but it gave the metal in 7. It was off by a mean 122 K (23% of the absolute temperature; +89 K with its sign) in 11 lowest reported temperatures of growth, most of all on the nitrides, against 79 K for guessing their median. In 11 temperatures of decomposition, many only bounds and none on Cu or Ni, it was off by 264 K (51%; +264 K), or 135 K (26%; +84 K) with graphite, against 66 K. Those figures count as 650 °C the 2 that didn't grow below that, and the 7 that didn't decompose (1 with graphite).", "Against the tabulated enthalpies of 26 whole reactions of 12 precursors (halides, carbonyls and RuO₄), for each molecule of precursor, the mean absolute error was 1.57 eV (47% of the mean size) in rev-vdW-DF2, 1.59 (47%) in r²SCAN+rVV10, 1.94 (57%) in optB88-vdW and 1.76 (52%) in RPBE. Every one was too far uphill in every method, so the methods' spread doesn't show this error. VASP repeated three of them in all but RPBE, and was a further 0.05 to 0.36 eV uphill (2% to 13% of the error). In rev-vdW-DF2, 93 differences between them of over 0.3 eV (5.1 on average) were 15% off, and 95% had the right sign. So rev-vdW-DF2 missed our pass mark (0.5 eV and 15%). For 3 that burn two precursors' ligands, the mean absolute error was 5.53 eV (8.9% of the mean size) in rev-vdW-DF2, 4.46 (7.1%) in r²SCAN+rVV10, 5.67 (9.1%) in optB88-vdW and 4.88 (7.8%) in RPBE. So rev-vdW-DF2 missed our pass mark (the same).", "Against 15 barriers of small molecules on Ru, Rh, Ir and NiAl, derived from measurements (three are those of functionals that match molecular beams, one of them RPBE), the mean absolute error was 0.41 eV (46% of the mean size) in rev-vdW-DF2, 0.50 (55%) in r²SCAN+rVV10, 0.35 (39%) in optB88-vdW and 0.16 (18%) in RPBE. On average rev-vdW-DF2 put the 7 from the gas 0.56 eV (77%) too low, the 5 splittings on the surface 0.29 eV (31%) too low and the 3 recombinations 0.28 eV (22%) too high. In rev-vdW-DF2, 29 differences between them of over 0.2 eV (0.87 on average) were 58% off, and 86% had the right sign. So rev-vdW-DF2 missed our pass mark (0.2 eV and 25%, with differences under 50% off and 85% right in sign). RPBE met it. Trends between faces are barely tested. No measured case had a halogen, a precursor or a large ligand, or was on Mo or a silicide.", "Against 9 binding energies of H, O and small molecules on Ru, Rh and Ir, derived from measurements, the mean absolute error was 0.33 eV (29% of the mean size) in rev-vdW-DF2, 0.49 (43%) in r²SCAN+rVV10, 0.33 (29%) in optB88-vdW and 0.29 (25%) in RPBE. In rev-vdW-DF2, all of them were too strong. RPBE's error is mostly that of NH₃ and two alkanes, which it binds too weakly or not at all. In rev-vdW-DF2, 7 differences between them of over 0.2 eV (0.61 on average) were 25% off, and 100% had the right sign. So rev-vdW-DF2 missed our pass mark (0.2 eV and 25%, with differences under 50% off and 85% right in sign). Trends between faces are barely tested. No measured case had a halogen, a precursor or a large ligand, or was on Mo or a compound."], "this_network": {"fragments": 88, "steps": {"with a saddle": 124, "with no saddle on their lowest proposed path": 5, "with an estimated top": 1, "dropped, since a fragment of theirs falls apart by itself": 2, "left out for want of a value": 1}, "layers": 17, "left_out": ["SiCl* + H* → HCl* + Si*"]}, "how_steps_are_given": "Each functional's list is the reaction energy and the barrier (electronic, in eV), and log10 of the rate constant per second at 200, 300 and 400 °C. All are for the bare face, and count from reactants that lie apart, so crowding changes them. A rate is the constant times each reactant's coverage, and a landing's is for one site at its dose's pressure. The bonds and the prefactor are rev-vdW-DF2's, and the prefactor goes with the electronic barrier at 300 °C. The lists of fastest steps rank only scissions, chosen transfers and desorption, and not additions or most other reverse steps, which may be faster.", "cycle": {"simulation": "rev-vdW-DF2's at 400 °C", "outcome": "no growth of TiSi2, with solid SiC favoured", "route": "A closed route for one unit of film, which doesn't run at any useful rate. It's pieced together from the commonest steps in any of that simulation's cycles, with a preference for taking up a co-reactant and for ordinary by-products.", "net": {"reaction": "Ti(CH3CH(CH3)O)4(g) + 2 SiH2Cl2(g) → TiSi2(s) + 4 CH3C(CH3)O(g) + 2 H2(g) + 4 HCl(g)", "electronic energy, and free energy at 200, 300 and 400 °C with each gas at 1 bar, in eV": {"rev-vdW-DF2": [8.33, 2.71, 1.71, 0.7], "r²SCAN+rVV10": [9.14, 3.53, 2.52, 1.51], "optB88-vdW": [9.04, 3.43, 2.42, 1.41], "RPBE": [7.24, 1.62, 0.62, -0.39]}, "agreement": "The functionals agree on the sign at 300 °C, where they differ by up to 1.90 eV, or 105% of its mean size.", "by_other_methods": {"about": "Enthalpy at 298 K, partly from measurement. The gases and the solid's free atoms are in each method, in Gaussians, with rev-vdW-DF2's vibrations. The atoms condense by their elements' measured enthalpies of sublimation (CRC Handbook, 2000), and a compound forms from its elements in rev-vdW-DF2. It has no spin–orbit coupling, whose lowering of a heavy atom would put deposition further downhill. No rate or simulation uses it. Against the tabulated enthalpies of 12 reductions of gaseous halides and oxides by H₂, the mean absolute error was 0.46 eV (20% of the mean size) in ωB97M-V, 0.55 (23%) in ωB97M(2) and 0.35 (15%) in CCSD(T). So ωB97M-V missed our pass mark (0.5 eV and 15%). On the 26 reactions by which the slabs' methods were checked, the mean absolute error was 0.72 eV (21% of the mean size) in ωB97M-V, 0.85 (25%) in ωB97M(2) and 0.32 (9.4%) in CCSD(T). On the 3 that burn ligands, the mean absolute error was 1.68 eV (2.7% of the mean size) in ωB97M-V, 1.68 (2.7%) in ωB97M(2) and 0.32 (2.1%) in CCSD(T) (on the 1 that gave a value). No scored case had Rh or Ir.", "enthalpy_at_25_°C_eV": {"ωB97M-V": 7.22, "ωB97M(2)": 7.51}}}, "doses": [{"dose": "Ti(CH3CH(CH3)O)4", "sum": "Ti(CH3CH(CH3)O)4(g) + 2 Si* → TiSi2(s) + 4 CH3C(CH3)O(g) + 2 H2(g)", "steps": [{"step": "Ti(CH3CH(CH3)O)4(g) → Ti(CH3CH(CH3)O)4*", "rev-vdW-DF2": [-3.74, 0.0, 3.7, 3.6, 3.6], "r²SCAN+rVV10": [-4.0, 0.0, 3.7, 3.6, 3.6], "optB88-vdW": [-4.01, 0.0, 3.7, 3.6, 3.6], "RPBE": [-1.05, 0.0, 3.7, 3.6, 2.7]}, {"step": "Ti(CH3CH(CH3)O)4* → Ti(CH3CH(CH3)O)3* + CH3CH(CH3)O*", "rev-vdW-DF2": [-1.42, 0.15, 11.1, 11.4, 11.6], "r²SCAN+rVV10": [-1.41, 0.21, 10.5, 10.9, 11.2], "optB88-vdW": [-1.36, 0.17, 11.0, 11.3, 11.5], "RPBE": [-1.82, 0.02, 12.5, 12.5, 12.6], "bonds_at_the_saddle": "Ti–O 2.78 Å", "log10_prefactor": 12.8}, {"step": "Ti(CH3CH(CH3)O)3* → Ti(CH3CH(CH3)O)2* + CH3CH(CH3)O*", "rev-vdW-DF2": [0.25, 1.35, -1.8, 0.7, 2.5], "r²SCAN+rVV10": [0.28, 1.45, -2.8, -0.1, 1.8], "optB88-vdW": [0.28, 1.35, -1.8, 0.7, 2.5], "RPBE": [0.24, 1.44, -2.7, -0.1, 1.8], "bonds_at_the_saddle": "Ti–O 2.70 Å", "log10_prefactor": 12.6}, {"step": "Ti(CH3CH(CH3)O)2* → Ti(CH3CH(CH3)O)(CH3C(CH3)O)* + H*", "rev-vdW-DF2": [0.41, 0.91, 4.2, 5.6, 6.6], "r²SCAN+rVV10": [0.45, 0.96, 3.7, 5.2, 6.3], "optB88-vdW": [0.43, 0.99, 3.4, 4.9, 6.0], "RPBE": [0.55, 1.11, 2.1, 3.9, 5.2], "bonds_at_the_saddle": "C–H 1.65 Å", "log10_prefactor": 13.6}, {"step": "Ti(CH3CH(CH3)O)(CH3C(CH3)O)* → Ti(CH3CH(CH3)O)* + CH3C(CH3)O*", "rev-vdW-DF2": [1.02, 1.92, -6.4, -2.8, -0.3], "r²SCAN+rVV10": [1.15, 2.02, -7.6, -3.8, -1.1], "optB88-vdW": [1.05, 1.87, -5.9, -2.4, 0.0], "RPBE": [1.08, 1.78, -5.0, -1.6, 0.7], "bonds_at_the_saddle": "Ti–O 3.25 Å", "log10_prefactor": 14.0}, {"step": "Ti(CH3CH(CH3)O)* → Ti* + CH3CH(CH3)O*", "rev-vdW-DF2": [0.6, 0.69, 5.5, 6.8, 7.8], "r²SCAN+rVV10": [0.67, 0.76, 4.9, 6.3, 7.3], "optB88-vdW": [0.58, 0.67, 5.8, 7.1, 7.9], "RPBE": [0.51, 0.57, 6.8, 7.9, 8.6], "bonds_at_the_saddle": "Ti–O 3.16 Å", "log10_prefactor": 12.9}, {"step": "CH3CH(CH3)O* → CH3C(CH3)O* + H*", "times": "3", "rev-vdW-DF2": [0.44, 1.1, 2.9, 4.7, 5.9], "r²SCAN+rVV10": [0.49, 1.12, 2.7, 4.5, 5.8], "optB88-vdW": [0.48, 1.14, 2.5, 4.3, 5.6], "RPBE": [0.81, 1.25, 1.3, 3.4, 4.8], "bonds_at_the_saddle": "C–H 1.90 Å", "log10_prefactor": 14.3}, {"step": "CH3C(CH3)O* → CH3C(CH3)O(g)", "times": "4", "rev-vdW-DF2": [2.02, 2.02, -2.3, 1.3, 3.8], "r²SCAN+rVV10": [2.11, 2.11, -3.2, 0.6, 3.2], "optB88-vdW": [2.1, 2.1, -3.1, 0.6, 3.2], "RPBE": [0.98, 0.98, 8.8, 10.5, 11.6], "log10_prefactor": 19.1}, {"step": "2 H* → H2*", "times": "2", "rev-vdW-DF2": [0.09, 0.53, 7.7, 8.7, 9.4], "r²SCAN+rVV10": [0.08, 0.51, 8.0, 8.9, 9.5], "optB88-vdW": [0.07, 0.58, 7.2, 8.2, 9.0], "RPBE": [0.02, 0.5, 8.0, 8.9, 9.6], "bonds_at_the_saddle": "H–H 1.12 Å", "log10_prefactor": 13.3}, {"step": "H2* → H2(g)", "times": "2", "rev-vdW-DF2": [0.39, 0.39, 10.4, 10.9, 11.3], "r²SCAN+rVV10": [0.43, 0.43, 9.9, 10.5, 11.0], "optB88-vdW": [0.38, 0.38, 10.4, 11.0, 11.3], "RPBE": [0.17, 0.17, 12.7, 12.8, 12.9], "log10_prefactor": 14.3}, {"step": "Ti* → Ti(s)", "reaction_energy_eV": {"rev-vdW-DF2": -0.28, "r²SCAN+rVV10": -0.21, "optB88-vdW": -0.27, "RPBE": -0.27}}, {"step": "1/2 Ti(s) + Si* → 1/2 TiSi2(s)", "times": "2", "reaction_energy_eV": {"rev-vdW-DF2": -0.21, "r²SCAN+rVV10": -0.22, "optB88-vdW": -0.13, "RPBE": -0.18}}]}, {"dose": "SiH2Cl2", "sum": "2 SiH2Cl2(g) → 4 HCl(g) + 2 Si*", "steps": [{"step": "SiH2Cl2(g) → SiH2Cl2*", "times": "2", "rev-vdW-DF2": [-1.65, 0.0, 4.9, 4.9, 4.8], "r²SCAN+rVV10": [-1.66, 0.0, 4.9, 4.9, 4.8], "optB88-vdW": [-1.58, 0.0, 4.9, 4.9, 4.8], "RPBE": [-0.65, 0.0, 4.9, 4.9, 4.8]}, {"step": "SiH2Cl2* → SiHCl2* + H*", "times": "2", "rev-vdW-DF2": [-0.55, 0.0, 12.5, 12.4, 12.4], "r²SCAN+rVV10": [-0.48, 0.0, 12.5, 12.5, 12.5], "optB88-vdW": [-0.56, 0.0, 12.4, 12.4, 12.4], "RPBE": [-0.4, 0.0, 12.5, 12.5, 12.4], "bonds_at_the_saddle": "Si–H 1.81 Å", "log10_prefactor": 12.4}, {"step": "SiHCl2* → SiHCl* + Cl*", "times": "2", "note": "Its lowest proposed path had no saddle. Any further barrier is the height of a pose on that path over the lowest one.", "rev-vdW-DF2": [-0.87, 0.0, 12.9, 12.7, 12.6], "r²SCAN+rVV10": [-1.06, 0.0, 13.0, 13.1, 13.1], "optB88-vdW": [-0.85, 0.0, 12.4, 12.4, 12.3], "RPBE": [-0.94, 0.0, 13.0, 13.1, 13.1], "log10_prefactor": 12.7}, {"step": "SiHCl* → SiCl* + H*", "times": "2", "note": "In DFT further bonds parted beyond its top.", "rev-vdW-DF2": [0.33, 0.37, 9.5, 10.2, 10.6], "r²SCAN+rVV10": [0.37, 0.49, 8.3, 9.2, 9.8], "optB88-vdW": [0.33, 0.38, 9.4, 10.1, 10.5], "RPBE": [0.2, 0.4, 9.2, 9.9, 10.4], "bonds_at_the_saddle": "Si–H 2.22 Å", "log10_prefactor": 13.4}, {"step": "SiCl* → Cl* + Si*", "times": "2", "rev-vdW-DF2": [-1.02, 0.01, 12.1, 12.1, 12.1], "r²SCAN+rVV10": [-0.97, 0.02, 12.0, 12.0, 12.0], "optB88-vdW": [-1.07, 0.01, 12.1, 12.1, 12.1], "RPBE": [-0.91, 0.02, 12.0, 12.0, 12.1], "bonds_at_the_saddle": "Si–Cl 2.11 Å", "log10_prefactor": 12.2}, {"step": "Cl* + H* → HCl(g)", "times": "4", "note": "No minimum was found for HCl*, whose pieces stand for it.", "rev-vdW-DF2": [2.25, 2.25, -8.7, -4.5, -1.7], "r²SCAN+rVV10": [2.33, 2.33, -9.5, -5.2, -2.3], "optB88-vdW": [2.33, 2.33, -9.5, -5.2, -2.2], "RPBE": [1.76, 1.76, -3.4, -0.2, 2.0], "log10_prefactor": 15.3}]}]}, "competing_reactions": {"fastest_steps_of_each_reactant_and_ligand": {"Ti(CH3CH(CH3)O)4*": [{"step": "Ti(CH3CH(CH3)O)4* → Ti(CH3CH(CH3)O)3* + CH3CH(CH3)O*", "values": "as above"}, {"step": "Ti(CH3CH(CH3)O)4* → Ti(CH3CH(CH3)O)3(CH3C(CH3)O)* + H*", "rev-vdW-DF2": [0.19, 1.24, 1.1, 3.1, 4.6], "r²SCAN+rVV10": [0.24, 1.29, 0.6, 2.8, 4.2], "optB88-vdW": [0.26, 1.32, 0.3, 2.5, 4.0], "RPBE": [0.86, 1.54, -2.1, 0.5, 2.3], "bonds_at_the_saddle": "C–H 1.80 Å", "log10_prefactor": 14.1}, {"step": "Ti(CH3CH(CH3)O)4* → Ti(CH3CH(CH2)O)(CH3CH(CH3)O)3* + H*", "rev-vdW-DF2": [0.16, 1.36, -0.8, 1.5, 3.1], "r²SCAN+rVV10": [0.14, 1.42, -1.4, 1.0, 2.6], "optB88-vdW": [0.27, 1.48, -2.0, 0.4, 2.2], "RPBE": [0.59, 1.8, -5.5, -2.4, -0.2], "bonds_at_the_saddle": "C–H 1.66 Å", "log10_prefactor": 13.4}, {"step": "Ti(CH3CH(CH3)O)4* → Ti(CH3CH(CH3)O)4(g)", "rev-vdW-DF2": [3.74, 3.74, -17.5, -10.8, -6.0], "r²SCAN+rVV10": [4.0, 4.0, -20.4, -13.1, -8.0], "optB88-vdW": [4.01, 4.01, -20.4, -13.1, -8.0], "RPBE": [1.05, 1.05, 11.0, 12.8, 13.1], "log10_prefactor": 22.1}], "SiH2Cl2*": [{"step": "SiH2Cl2* → SiHCl2* + H*", "values": "as above"}, {"step": "SiH2Cl2* → SiH2Cl* + Cl*", "rev-vdW-DF2": [-1.15, 0.36, 8.8, 9.5, 10.0], "r²SCAN+rVV10": [-1.28, 0.44, 7.9, 8.8, 9.4], "optB88-vdW": [-1.16, 0.31, 9.3, 9.9, 10.3], "RPBE": [-1.25, 0.31, 9.3, 9.9, 10.3], "bonds_at_the_saddle": "Si–Cl 3.73 Å", "log10_prefactor": 12.6}, {"step": "SiH2Cl2* → SiH2Cl2(g)", "rev-vdW-DF2": [1.65, 1.65, -0.8, 2.1, 4.2], "r²SCAN+rVV10": [1.66, 1.66, -1.0, 2.0, 4.1], "optB88-vdW": [1.58, 1.58, -0.2, 2.7, 4.7], "RPBE": [0.65, 0.65, 9.7, 10.9, 11.6], "log10_prefactor": 16.6}], "CH3CH(CH3)O*": [{"step": "CH3CH(CH3)O* → CH3CHCH3* + O*", "rev-vdW-DF2": [-0.91, 1.04, 3.0, 4.7, 6.0], "r²SCAN+rVV10": [-1.08, 0.93, 4.1, 5.6, 6.7], "optB88-vdW": [-0.9, 1.03, 3.0, 4.8, 6.0], "RPBE": [-0.53, 1.34, -0.2, 2.1, 3.7], "bonds_at_the_saddle": "C–O 2.18 Å", "log10_prefactor": 13.9}, {"step": "CH3CH(CH3)O* → CH3C(CH3)O* + H*", "values": "as above"}, {"step": "CH3CH(CH3)O* → CH3CH(CH2)O* + H*", "rev-vdW-DF2": [0.16, 1.33, -0.4, 1.7, 3.2], "r²SCAN+rVV10": [0.14, 1.4, -1.2, 1.1, 2.7], "optB88-vdW": [0.26, 1.37, -0.8, 1.4, 2.9], "RPBE": [0.55, 1.69, -4.2, -1.4, 0.5], "bonds_at_the_saddle": "C–H 1.72 Å", "log10_prefactor": 13.4}]}, "the_precursor_alone": {"about": "One dose and purge of the precursor on the clean face at 400 °C, in rev-vdW-DF2's simulation.", "gases_given_off_less_taken_up_per_nm2": {"H2(g)": 16, "CH3C(CH3)O(g)": 4.0, "Ti(CH3CH(CH3)O)4(g)": -2.1, "CH3CHCH2(g)": 0.49, "C2H2(g)": 0.045}, "left_on_each_nm2": {"C2*": 5.7, "O*": 4.3, "Si*": 2.9}, "one_of_its_routes": "TiSi2(s) + Ti(CH3CH(CH3)O)4(g) → 2 TiSi(s) + 2 CH3C(CH3)O(g) + 8 H2(g) + 3 C2* + 2 O*", "steps": [{"step": "Ti(CH3CH(CH3)O)4(g) → Ti(CH3CH(CH3)O)4*", "values": "as above"}, {"step": "Ti(CH3CH(CH3)O)4* → Ti(CH3CH(CH3)O)3* + CH3CH(CH3)O*", "values": "as above"}, {"step": "Ti(CH3CH(CH3)O)3* → Ti(CH3CH(CH3)O)2* + CH3CH(CH3)O*", "values": "as above"}, {"step": "Ti(CH3CH(CH3)O)2* → Ti(CH3CH(CH2)O)(CH3CH(CH3)O)* + H*", "rev-vdW-DF2": [0.29, 0.83, 4.9, 6.1, 7.0], "r²SCAN+rVV10": [0.32, 0.86, 4.5, 5.9, 6.8], "optB88-vdW": [0.33, 0.9, 4.1, 5.5, 6.5], "RPBE": [0.54, 0.93, 3.8, 5.3, 6.3], "bonds_at_the_saddle": "C–H 1.63 Å", "log10_prefactor": 13.4}, {"step": "Ti(CH3CH(CH2)O)(CH3CH(CH3)O)* → Ti(CH3CH(CH3)O)* + CH3CH(CH2)O*", "rev-vdW-DF2": [0.86, 1.61, -4.2, -1.2, 0.9], "r²SCAN+rVV10": [0.93, 1.76, -5.8, -2.5, -0.2], "optB88-vdW": [0.93, 1.58, -3.9, -1.0, 1.1], "RPBE": [0.84, 1.64, -4.6, -1.5, 0.6], "bonds_at_the_saddle": "Ti–O 3.86 Å", "log10_prefactor": 12.9}, {"step": "Ti(CH3CH(CH3)O)* → Ti(CH3CH(CH2)O)* + H*", "rev-vdW-DF2": [0.36, 0.6, 7.5, 8.4, 9.0], "r²SCAN+rVV10": [0.29, 0.62, 7.3, 8.2, 8.9], "optB88-vdW": [0.35, 0.64, 7.1, 8.0, 8.7], "RPBE": [0.39, 0.68, 6.6, 7.6, 8.3], "bonds_at_the_saddle": "C–H 1.49 Å", "log10_prefactor": 13.6}, {"step": "Ti(CH3CH(CH2)O)* → Ti* + CH3CH(CH2)O*", "rev-vdW-DF2": [0.4, 0.87, 2.7, 4.3, 5.5], "r²SCAN+rVV10": [0.52, 1.06, 0.7, 2.7, 4.1], "optB88-vdW": [0.49, 0.89, 2.5, 4.2, 5.4], "RPBE": [0.67, 0.99, 1.5, 3.3, 4.6], "bonds_at_the_saddle": "Ti–O 3.06 Å", "log10_prefactor": 12.0}, {"step": "CH3CH(CH2)O* → CH3CH(CH)O* + H*", "times": "2", "rev-vdW-DF2": [0.4, 0.92, 4.6, 6.1, 7.1], "r²SCAN+rVV10": [0.45, 0.99, 3.8, 5.4, 6.6], "optB88-vdW": [0.4, 0.96, 4.2, 5.7, 6.8], "RPBE": [0.51, 1.04, 3.3, 5.0, 6.2], "bonds_at_the_saddle": "C–H 1.76 Å", "log10_prefactor": 14.1}, {"step": "CH3CH(CH3)O* → CH3C(CH3)O* + H*", "times": "2", "values": "as above"}, {"step": "CH3CH(CH)O* → CH3CHCH* + O*", "times": "2", "rev-vdW-DF2": [-1.42, 0.68, 6.3, 7.6, 8.4], "r²SCAN+rVV10": [-1.52, 0.78, 5.2, 6.6, 7.7], "optB88-vdW": [-1.42, 0.64, 6.8, 7.9, 8.8], "RPBE": [-1.13, 0.69, 6.2, 7.4, 8.3], "bonds_at_the_saddle": "C–O 2.07 Å", "log10_prefactor": 13.5}, {"step": "CH3C(CH3)O* → CH3C(CH3)O(g)", "times": "2", "values": "as above"}, {"step": "CH3CHCH* → CH2CHCH* + H*", "times": "2", "rev-vdW-DF2": [0.1, 0.32, 10.4, 10.9, 11.2], "r²SCAN+rVV10": [0.14, 0.33, 10.3, 10.8, 11.1], "optB88-vdW": [0.08, 0.34, 10.2, 10.7, 11.0], "RPBE": [0.13, 0.37, 10.0, 10.5, 10.9], "bonds_at_the_saddle": "C–H 1.67 Å", "log10_prefactor": 13.7}, {"step": "CH2CHCH* → CHCHCH* + H*", "times": "2", "rev-vdW-DF2": [0.11, 0.68, 6.5, 7.5, 8.3], "r²SCAN+rVV10": [0.13, 0.68, 6.4, 7.5, 8.2], "optB88-vdW": [0.14, 0.75, 5.7, 6.9, 7.7], "RPBE": [0.28, 0.84, 4.7, 6.1, 7.0], "bonds_at_the_saddle": "C–H 1.44 Å", "log10_prefactor": 13.5}, {"step": "CHCHCH* → C2H2* + CH*", "times": "2", "rev-vdW-DF2": [0.02, 1.26, 0.6, 2.9, 4.5], "r²SCAN+rVV10": [-0.16, 1.32, 0.0, 2.3, 4.0], "optB88-vdW": [-0.07, 1.28, 0.5, 2.7, 4.3], "RPBE": [-0.02, 1.25, 0.8, 3.0, 4.5], "bonds_at_the_saddle": "C–C 1.92 Å", "log10_prefactor": 13.9}, {"step": "2 CH* → C2H2*", "rev-vdW-DF2": [0.04, 1.18, 0.7, 2.9, 4.4], "r²SCAN+rVV10": [0.25, 1.38, -1.4, 1.1, 2.9], "optB88-vdW": [0.15, 1.29, -0.4, 2.0, 3.6], "RPBE": [-0.13, 1.12, 1.4, 3.4, 4.9], "bonds_at_the_saddle": "C–C 2.20 Å", "log10_prefactor": 13.3}, {"step": "C2H2* → CHC* + H*", "times": "3", "rev-vdW-DF2": [0.58, 1.34, 1.3, 3.4, 5.0], "r²SCAN+rVV10": [0.66, 1.48, -0.3, 2.1, 3.9], "optB88-vdW": [0.64, 1.41, 0.5, 2.8, 4.5], "RPBE": [0.77, 1.52, -0.7, 1.8, 3.6], "bonds_at_the_saddle": "C–H 1.78 Å", "log10_prefactor": 15.2}, {"step": "CHC* → C2* + H*", "times": "3", "rev-vdW-DF2": [0.15, 0.93, 4.2, 5.8, 6.9], "r²SCAN+rVV10": [0.16, 0.99, 3.6, 5.3, 6.5], "optB88-vdW": [0.17, 0.98, 3.7, 5.3, 6.5], "RPBE": [0.21, 1.0, 3.5, 5.2, 6.4], "bonds_at_the_saddle": "C–H 1.62 Å", "log10_prefactor": 14.0}, {"step": "2 H* → H2*", "times": "8", "values": "as above"}, {"step": "H2* → H2(g)", "times": "8", "values": "as above"}, {"step": "Ti* → Ti(s)", "values": "as above"}, {"step": "TiSi2(s) → TiSi(s) + Si*", "times": "2", "reaction_energy_eV": {"rev-vdW-DF2": -0.51, "r²SCAN+rVV10": -0.6, "optB88-vdW": -0.61, "RPBE": -0.53}}, {"step": "1/2 Ti(s) + Si* → 1/2 TiSi2(s)", "times": "2", "values": "as above"}]}, "by_thermodynamics": {"about": "Each reactant's most favourable overall reaction by itself or with the film, whatever its rate, among the calculated solids and this network's gases, by rev-vdW-DF2's free energy at 300 °C.", "Ti(CH3CH(CH3)O)4": {"reaction": "13/3 TiSi2(s) + Ti(CH3CH(CH3)O)4(g) → 2 SiO2(s) + 20/3 SiC(s) + 16/3 TiC(s) + 14 H2(g)", "electronic energy, and free energy at 200, 300 and 400 °C with each gas at 1 bar, in eV": {"rev-vdW-DF2": [-6.44, -15.76, -17.06, -18.38], "r²SCAN+rVV10": [-7.43, -16.75, -18.05, -19.36], "optB88-vdW": [-8.14, -17.47, -18.76, -20.08], "RPBE": [-1.7, -11.02, -12.32, -13.64]}, "agreement": "The functionals agree on the sign at 300 °C, where they differ by up to 6.44 eV, or 39% of its mean size."}, "SiH2Cl2": {"reaction": "1/2 TiSi2(s) + SiH2Cl2(g) → 2 Si(s) + 1/2 TiCl4(g) + H2(g)", "electronic energy, and free energy at 200, 300 and 400 °C with each gas at 1 bar, in eV": {"rev-vdW-DF2": [-0.24, -0.46, -0.5, -0.54], "r²SCAN+rVV10": [-0.2, -0.42, -0.46, -0.5], "optB88-vdW": [-0.43, -0.65, -0.69, -0.73], "RPBE": [-0.13, -0.35, -0.39, -0.43]}, "agreement": "The functionals agree on the sign at 300 °C, where they differ by up to 0.30 eV, or 59% of its mean size."}}, "decomposition_in_the_gas": {"method": "Single points in Gaussian bases in our DFT code, on PBE0-D3(BJ) structures, for the single steps that a search with the learned potential OrbMol-v2 found likeliest. Saddles have transition-state theory's rates, and bonds that break without one a ceiling, from rejoining at every collision. The rates are for 10 Pa of the vapour in 100 Pa of N2, and are forward ones alone, so less is lost where the products rejoin. Surfaces, chains and routes of several steps aren't counted, and can be far faster. Against 5 measured rates of silanes' and aluminium alkyls' eliminations at high pressure, the rates were off by a mean factor of 18.1 in ωB97M-V, 19.8 in PBE0-D3(BJ) and 86.0 in r²SCAN-D4. As free-energy barriers, in ωB97M-V, 8 differences between them of over 0.2 eV (0.68 on average) were 29% off, and 100% had the right sign. So ωB97M-V missed our pass mark (tenfold, with differences under 50% off and 85% right in sign). No transition metal's rate was checked, nor the slowing at low pressure. These rates aren't in the simulation.", "Ti(CH3CH(CH3)O)4": {"fastest_at_400_°C": "Ti(CH3CH(CH3)O)4 → TiH(CH3CH(CH3)O)3 + CH3C(CH3)O", "log10 of the calculated channels' forward rate per second at 200, 300 and 400 °C": {"ωB97M-V": [-7.2, -3.5, -0.9], "PBE0-D3(BJ)": [-8.4, -4.5, -1.8], "r²SCAN-D4": [-7.6, -3.8, -1.2], "ωB97M(2)": [-7.8, -4.0, -1.3]}}, "SiH2Cl2": {"fastest_at_400_°C": "SiH2Cl2 → SiHCl + HCl", "log10 of the calculated channels' forward rate per second at 200, 300 and 400 °C": {"ωB97M-V": [-18.9, -13.3, -9.4], "PBE0-D3(BJ)": [-17.4, -12.1, -8.4], "r²SCAN-D4": [-18.2, -12.7, -8.9], "ωB97M(2)": [-19.7, -14.0, -10.0], "CCSD(T)": [-19.3, -13.6, -9.7]}}}}, "simulated_growth": {"about": "Simulated every 25 °C. Growth is the metal's atoms a nm² in the last cycle, and counts from 0.15. It's unlimited, as in chemical vapour deposition, if it's over 30 or if a dose of the precursor by itself still deposits over a quarter as much after 200 to 1,900 s of it, on the shared steps, which lack any traps or routes that this cycle's add. That deposit may then still be changing, by tenfold or more. What one reactant deposits otherwise is named at about that share, and etching is a net loss of the metal. Such rates assume an endless supply of gas. Self-limited growth needn't be saturated, since the cycle may clear the residues that stop a reactant by itself. A window is where growth is self-limited, the metal's share of the deposit is within 9 at.% of the film's, the precursor doesn't go on depositing with its residues, and no foreign solid is named. One is named only if it's favoured at the end of every dose (in unlimited growth, of the precursor's), among the elements and the incomplete set of compounds, nearly all binary, that were calculated. The face also has to hold over one atom a nm² of each of its foreign elements, even if only in whole ligands, so a solid may be favoured within a window too. Of several, the one that gains most for each of its atoms is named, though another may be more stable. All four functionals put every checked deposition from a halide, a carbonyl or RuO4 too far uphill, by about half of its enthalpy's mean size, so a lack of growth, or etching, may be false even where they agree.", "doubt": "Any metal from the precursor by itself grows at this compound face's rates, though it would soon cover the face, so such growth may be false. The precursor's carbon has no sink in the model's main runs, so any that stays shuts the face, and limits the growth by assumption. A lack of deposition by the precursor alone, or a window's upper end, is therefore no sign that it's stable. In the other limit, if its carbon can also become graphite with no barrier, which may be too easy, the precursor alone first goes on depositing at 300 °C in rev-vdW-DF2. Only bare C atoms and chains become graphite, so any other fragments can jam the face, and delay that by over 100 K. Near or below the simulated amounts of Si*, DFT's layers rebuild the face or react, so their saturation is unsure, and a real face may go on reacting.", "rev-vdW-DF2": {"°C": [100, 150, 200, 250, 300, 350, 400], "Ti in a cycle": [0, 0, 0, 0, 0, 0, 0], "Si in a cycle": [0, 0, 0, 0.0073, 0, 0, 0], "Ti from the precursor alone, with no sink for its carbon": [0, 0, 0, 0.013, 0, 0, 0], "Ti from the precursor alone, if its residues can form solids, and its carbon graphite, with no barrier": [0, 0, 0, 0.02, 0.19, 0.025, 12], "still_changing_in_the_last_cycle": "250 and 475 to 550 °C", "C left in broken ligands by its first dose": [4.1, 4.2, 0.45, 4.7, 11, 11], "at_400_°C_where_the_cycles_give_no_growth": {"left_on_each_nm2": {"Si*": 15, "C2*": 5.9, "O*": 4.4}, "most_limiting_step": "C* + O* → CO*, in the dose and purge of SiH2Cl2. Its barrier on the bare face is 2.01 eV. Made ten times faster both ways, it raises the growth a few cycles later from 0.00056 to 0.0042, the most of 3 tried that pile up no residue. Over the last 20 of 200 more cycles the mean growth is 0.0039 with that haste, and 0.00055 without."}}, "r²SCAN+rVV10": {"°C": [100, 150, 200, 250, 300, 350, 400], "Ti in a cycle": [0, 0, 0, 0, 0, 0, 0], "Si in a cycle": [0, 0, 0, 0, 0, 0, 0], "Ti from the precursor alone, with no sink for its carbon": [0, 0, 0, 0, 0.016, 0, 0], "Ti from the precursor alone, if its residues can form solids, and its carbon graphite, with no barrier": [0, 0, 0, 0, 0.026, 0.14, 0.03], "still_changing_in_the_last_cycle": "300 and 575 to 600 °C", "C left in broken ligands by its first dose": [4.2, 4.1, 3.5, 1.5, 5.8, 7.4, 11], "at_400_°C_where_the_cycles_give_no_growth": {"left_on_each_nm2": {"Si*": 14, "C2*": 5.8, "O*": 4.7}, "most_limiting_step": "C* + O* → CO*, in the dose and purge of SiH2Cl2. Its barrier on the bare face is 2.32 eV. Made ten times faster both ways, it raises the growth a few cycles later from 4.6e-06 to 7e-06, the most of 21 tried that pile up no residue. Over the last 20 of 200 more cycles the mean growth is 3.1e-05 with that haste, and 3.5e-06 without."}}, "optB88-vdW": {"°C": [100, 150, 200, 250, 300, 350, 400], "Ti in a cycle": [0, 0, 0, 0, 0, 0, 0], "Si in a cycle": [0, 0, 0, 0, 0, 0, 0], "Ti from the precursor alone, with no sink for its carbon": [0, 0, 0, 0.02, 0, 0, 0], "Ti from the precursor alone, if its residues can form solids, and its carbon graphite, with no barrier": [0, 0, 0, 0.035, 0.65, 3.4, 21], "still_changing_in_the_last_cycle": "225 to 250 and 475 to 525 °C", "C left in broken ligands by its first dose": [4.2, 4.2, 0.44, 4.6, 9.1, 11, 12], "at_400_°C_where_the_cycles_give_no_growth": {"left_on_each_nm2": {"Si*": 14, "C2*": 5.7, "O*": 4.8}, "most_limiting_step": "C* + O* → CO*, in the dose and purge of SiH2Cl2. Its barrier on the bare face is 2.08 eV. Made ten times faster both ways, it raises the growth a few cycles later from 0.0014 to 0.013, the most of 30 tried that pile up no residue. Over the last 20 of 200 more cycles the mean growth is 0.0092 with that haste, and 0.0013 without."}}, "RPBE": {"°C": [100, 150, 200, 250, 300, 350, 400], "Ti in a cycle": [0, 0, 0.051, 0.12, 0, 0, 0], "Si in a cycle": [0, 0, 0.1, 0.24, 0, 0, 0], "Ti from the precursor alone, with no sink for its carbon": [0, 0, 0.017, 0, 0, 0, 0], "the same if its residues can form solids": [0, 0, 0.017, 0.0052, 0.45, 3.7], "Ti from the precursor alone, if its residues can form solids, and its carbon graphite, with no barrier": [0, 0, 0.017, 0.46, 2.9, 13, 45], "still_changing_in_the_last_cycle": "225 to 275 and 500 to 525 °C", "earlier_cycles_that_did_grow_where_the_last_doesn't,_if_ten_or_more": {"250 °C": 91, "275 °C": 43, "300 °C": 25, "325 °C": 13}, "C left in broken ligands by its first dose": [0, 0, 0.019, 0.037, 0.13, 1.0, 1.6], "at_200_°C_where_the_cycles_give_no_growth": {"left_on_each_nm2": {"Si*": 14, "Ti(CH3CH(CH3)O)3*": 1.3, "O*": 0.093}, "most_limiting_step": "Ti(CH3CH(CH3)O)3* → Ti(CH3CH(CH3)O)2* + CH3CH(CH3)O*, in the dose and purge of SiH2Cl2. Its barrier on the bare face is 1.44 eV. Made ten times faster both ways, it raises the growth a few cycles later from 0.051 to 0.42, the most of 17 tried that pile up no residue. Over the last 20 of 200 more cycles the mean growth is 0.23 with that haste, and 0.047 without."}}, "rev-vdW-DF2, if every adsorbate crowds every other": {"50 to 75 °C": "no growth of TiSi2", "100 to 250 °C": "no growth of TiSi2, with solid SiC favoured", "275 to 550 °C": "no growth of TiSi2, with solid SiO2 favoured", "575 to 650 °C": "no growth of TiSi2"}, "rev-vdW-DF2, if a metal atom can join or leave the film with one halogen, as at a kink": {"50 to 650 °C": "no growth of TiSi2, with solid SiC favoured"}}, "one_simulated_cycle": {"about": "Cycle 100 of rev-vdW-DF2's simulation at 400 °C, on each nm². Only the largest amounts are given.", "doses": [{"dose": "Ti(CH3CH(CH3)O)4", "gases_given_off_less_taken_up": {}, "left_after_its_purge": {"Si*": 15, "C2*": 5.9, "O*": 4.4}, "change_in_solids": {}}, {"dose": "SiH2Cl2", "gases_given_off_less_taken_up": {"SiH2Cl2(g)": -0.017, "SiCl2(g)": 0.015, "H2(g)": 0.015}, "left_after_its_purge": {"Si*": 15, "C2*": 5.9, "O*": 4.4}, "change_in_solids": {}}]}, "simulated_window_up_to_400_°C": {"rev-vdW-DF2": "none", "r²SCAN+rVV10": "none", "optB88-vdW": "none", "RPBE": "none", "agreement": "No functional has one.", "rev-vdW-DF2, if every adsorbate crowds every other": "none", "rev-vdW-DF2, if the steps whose tops weren't found have no barrier": "none", "rev-vdW-DF2, if a metal atom can join or leave the film with one halogen, as at a kink": "none", "self-limited growth, without the window's other conditions": {"rev-vdW-DF2": "none", "r²SCAN+rVV10": "none", "optB88-vdW": "none", "RPBE": "225 °C"}}}